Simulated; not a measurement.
{"material": "Hg₀.₃₁₂₅Zn₀.₆₈₇₅S/Si₀.₀₃₁₂₅Ge₀.₉₆₈₇₅ on Al₀.₉₃₇₅Ga₀.₀₆₂₅As(110)", "family": "junctions between semiconductors of different families", "design": {"substrate": "Al0.9375Ga0.0625As", "face": "110", "first": "Hg0.3125Zn0.6875S", "second": "Si0.03125Ge0.96875"}, "junction": "Hg₀.₃₁₂₅Zn₀.₆₈₇₅S/Si₀.₀₃₁₂₅Ge₀.₉₆₈₇₅ on Al₀.₉₃₇₅Ga₀.₀₆₂₅As(110)", "substrate": "Al0.9375Ga0.0625As", "face": "110", "method": "VASP. Each layer is strained to the substrate's lattice and relaxed in r²SCAN+rVV10. Its band edges are HSE06's, plus the shift that spin–orbit coupling gives the valence edge in r²SCAN. A superlattice of the two, relaxed in r²SCAN, lines them up. An alloy's conduction edge is the centre of its lowest unfolded valley. Its valence edge comes from the centre of its cell's three top levels, split again by the standard three-band formula, with its parents' calculated splitting under this strain and the cell's own strength of spin–orbit coupling.", "check_against_measurements": {"summary": "Against 14 measured junctions between families, the barrier for holes missed by 0.38 eV on average and by up to 0.75. Ten have germanium or its tin alloy as one side, six of them from one laboratory, and all ten steps came out too large in size. Only two join a III–V to a II–VI, and both came out about 0.2 eV too small. The other two, with silicon and copper chloride, came out 0.6 eV too small, and silicon-rich layers were left out of these rules after that was seen. Ten were measured on (001), where the offset depends on the interface's make-up, and all were calculated on (110). Barriers for electrons missed by 0.34 on average, their changes were no better than predicting none, and the gaps weren't scored.", "properties": {"barrier for holes": {"bar": "missed, with values 0.38 eV off on average against a bar of 0.34, though its error in a change is 0.17 where predicting no change has 0.49", "least_change_taken_as_resolved": "0.65 eV"}}, "failed": {"barrier for electrons": "an error in a change of 0.34 eV, against a bar of 0.17 and 0.33 for predicting no change"}}, "limits": "The atoms are at rest and the interfaces abrupt. Each layer is taken as coherent and uniform, whether or not it could be grown so. This method's gaps are mostly too small, by up to about 0.3 eV in cubic III–V compounds, 0.5 in cubic II–VI ones and 0.9 in ZnO, so it can close a narrow gap that is really open. Real interfaces between families mix and dope each other, which is left out. Against the centre of the top levels in cells of 256 atoms, in r²SCAN without spin–orbit coupling, an alloy's valence edge was mostly within 0.04 eV, but up to 0.12 too low in alloys of very unlike anions, whose highest, partly localised level lay up to 0.18 above it. The small cell also mixes the valleys, so the conduction edge can lie 0.3 eV above the cell's lowest level, and is then uncertain by about 0.1.", "definition": "A barrier is the step in energy that a carrier meets in passing from the first layer into the second, as the mean of the superlattice's two interfaces. For electrons it is the second layer's conduction edge less the first's, and for holes the first layer's valence edge less the second's.", "barriers_eV": {"HSE06": {"electrons": 0.404, "holes": -1.538}, "HSE06 with spin–orbit coupling": {"electrons": 0.404, "holes": -1.614}}, "alignment_as_calculated": "of type II, with electrons in the first layer and holes in the second, whose edges lie 0.27 eV apart (within the method's error of touching), though its smaller barrier is near enough to zero for the method's error to change the type", "first_layer": {"material": "Hg0.3125Zn0.6875S", "cell": "one special quasirandom structure of 32 atoms", "unstrained_a_by_Vegards_law_A": 5.539, "mean_strain_in_plane_percent": 2.27, "strain_along_growth_axis_percent": -2.17, "mean_tensile_stress_in_plane_GPa": 2.8, "mean_bond_lengths_A": {"Hg–S": 2.554, "Zn–S": 2.363}, "band_gap_eV": {"HSE06": 1.886, "HSE06 with spin–orbit coupling": 1.883}, "HSE06_valleys_above_conduction_edge_eV": {"Γ": [0.0], "L": [1.45, 1.36, 1.58, 1.62], "X": [2.19, 2.19, 2.06], "Δ": [2.27, 2.27, 2.18]}, "splitting_of_top_two_valence_bands_from_its_parents_under_this_strain_eV": 0.165, "small_cells_own_highest_level_above_the_valence_edge_eV": 0.032, "structure_before_relaxing": {"cell_A": [[8.012, 0.0, 0.0], [0.0, 11.33, 0.0], [0.0, 0.0, 7.728]], "symbols": ["Hg", "S", "Zn", "S", "Hg", "S", "Hg", "S", "Zn", "S", "Hg", "S", "Zn", "S", "Zn", "S", "Hg", "S", "Zn", "S", "Zn", "S", "Zn", "S", "Zn", "S", "Zn", "S", "Zn", "S", "Zn", "S"], "positions_A": [[0.0, 0.0, 0.966], [0.0, 1.416, 2.898], [2.003, 2.832, 2.898], [2.003, 4.249, 0.966], [0.0, 0.0, 4.83], [0.0, 1.416, 6.762], [2.003, 2.832, 6.762], [2.003, 4.249, 4.83], [0.0, 5.665, 0.966], [0.0, 7.081, 2.898], [2.003, 8.498, 2.898], [2.003, 9.914, 0.966], [0.0, 5.665, 4.83], [0.0, 7.081, 6.762], [2.003, 8.498, 6.762], [2.003, 9.914, 4.83], [4.006, 0.0, 0.966], [4.006, 1.416, 2.898], [6.009, 2.832, 2.898], [6.009, 4.249, 0.966], [4.006, 0.0, 4.83], [4.006, 1.416, 6.762], [6.009, 2.832, 6.762], [6.009, 4.249, 4.83], [4.006, 5.665, 0.966], [4.006, 7.081, 2.898], [6.009, 8.498, 2.898], [6.009, 9.914, 0.966], [4.006, 5.665, 4.83], [4.006, 7.081, 6.762], [6.009, 8.498, 6.762], [6.009, 9.914, 4.83]]}, "structure_after_relaxing": {"cell_A": [[8.012, 0.0, 0.0], [0.0, 11.33, 0.0], [0.0, 0.0, 7.663]], "symbols": ["Hg", "S", "Zn", "S", "Hg", "S", "Hg", "S", "Zn", "S", "Hg", "S", "Zn", "S", "Zn", "S", "Hg", "S", "Zn", "S", "Zn", "S", "Zn", "S", "Zn", "S", "Zn", "S", "Zn", "S", "Zn", "S"], "positions_A": [[-0.058, -0.032, 1.005], [0.007, 1.71, 2.883], [2.023, 2.956, 2.888], [2.01, 4.433, 1.054], [-0.044, -0.086, 4.751], [-0.138, 1.579, 6.697], [2.048, 2.853, 6.698], [2.007, 4.45, 4.691], [-0.035, 5.657, 0.931], [-0.15, 6.968, 2.884], [2.009, 8.301, 2.91], [1.996, 9.803, 0.851], [-0.032, 5.642, 4.809], [0.002, 7.079, 6.681], [2.028, 8.386, 6.671], [2.144, 9.935, 4.89], [4.043, -0.017, 1.016], [4.007, 1.594, 2.994], [5.994, 2.945, 2.888], [5.994, 4.298, 0.937], [4.045, 0.005, 4.773], [4.171, 1.462, 6.598], [5.994, 2.932, 6.689], [6.004, 4.319, 4.808], [4.037, 5.643, 0.934], [4.148, 6.939, 2.875], [5.983, 8.366, 2.896], [6.002, 9.657, 0.965], [4.038, 5.639, 4.808], [4.004, 7.045, 6.696], [5.987, 8.371, 6.671], [5.87, 9.788, 4.766]]}}, "second_layer": {"material": "Si0.03125Ge0.96875", "cell": "one special quasirandom structure of 32 atoms", "unstrained_a_by_Vegards_law_A": 5.643, "mean_strain_in_plane_percent": 0.39, "strain_along_growth_axis_percent": -0.15, "mean_tensile_stress_in_plane_GPa": 0.7, "mean_bond_lengths_A": {"Ge–Ge": 2.451, "Si–Ge": 2.413}, "band_gap_eV": {"HSE06": 0.753, "HSE06 with spin–orbit coupling": 0.674}, "HSE06_valleys_above_conduction_edge_eV": {"L": [0.0, 0.0, 0.06, 0.06], "Γ": [0.14], "Δ": [0.26, 0.26, 0.28], "X": [0.43, 0.43, 0.42]}, "splitting_of_top_two_valence_bands_from_its_parents_under_this_strain_eV": 0.032, "small_cells_own_highest_level_above_the_valence_edge_eV": 0.001, "structure_before_relaxing": {"cell_A": [[8.012, 0.0, 0.0], [0.0, 11.33, 0.0], [0.0, 0.0, 7.962]], "symbols": ["Si", "Ge", "Ge", "Ge", "Ge", "Ge", "Ge", "Ge", "Ge", "Ge", "Ge", "Ge", "Ge", "Ge", "Ge", "Ge", "Ge", "Ge", "Ge", "Ge", "Ge", "Ge", "Ge", "Ge", "Ge", "Ge", "Ge", "Ge", "Ge", "Ge", "Ge", "Ge"], "positions_A": [[0.0, 0.0, 0.995], [0.0, 1.416, 2.986], [2.003, 2.832, 2.986], [2.003, 4.249, 0.995], [0.0, 0.0, 4.976], [0.0, 1.416, 6.967], [2.003, 2.832, 6.967], [2.003, 4.249, 4.976], [0.0, 5.665, 0.995], [0.0, 7.081, 2.986], [2.003, 8.498, 2.986], [2.003, 9.914, 0.995], [0.0, 5.665, 4.976], [0.0, 7.081, 6.967], [2.003, 8.498, 6.967], [2.003, 9.914, 4.976], [4.006, 0.0, 0.995], [4.006, 1.416, 2.986], [6.009, 2.832, 2.986], [6.009, 4.249, 0.995], [4.006, 0.0, 4.976], [4.006, 1.416, 6.967], [6.009, 2.832, 6.967], [6.009, 4.249, 4.976], [4.006, 5.665, 0.995], [4.006, 7.081, 2.986], [6.009, 8.498, 2.986], [6.009, 9.914, 0.995], [4.006, 5.665, 4.976], [4.006, 7.081, 6.967], [6.009, 8.498, 6.967], [6.009, 9.914, 4.976]]}, "structure_after_relaxing": {"cell_A": [[8.012, 0.0, 0.0], [0.0, 11.33, 0.0], [0.0, 0.0, 7.969]], "symbols": ["Si", "Ge", "Ge", "Ge", "Ge", "Ge", "Ge", "Ge", "Ge", "Ge", "Ge", "Ge", "Ge", "Ge", "Ge", "Ge", "Ge", "Ge", "Ge", "Ge", "Ge", "Ge", "Ge", "Ge", "Ge", "Ge", "Ge", "Ge", "Ge", "Ge", "Ge", "Ge"], "positions_A": [[-0.0, -0.002, 0.996], [-0.0, 1.395, 2.961], [1.998, 2.824, 2.984], [2.003, 4.251, 0.996], [-0.0, -0.002, 4.98], [-0.0, 1.395, 7.0], [1.998, 2.824, 6.977], [1.998, 4.244, 4.98], [0.0, 5.663, 0.996], [0.0, 7.083, 2.988], [1.998, 8.502, 2.984], [1.975, 9.938, 0.996], [0.0, 5.663, 4.98], [0.0, 7.083, 6.972], [1.998, 8.502, 6.977], [2.002, 9.916, 4.98], [4.006, -0.002, 0.996], [4.006, 1.419, 2.988], [6.013, 2.824, 2.984], [6.009, 4.251, 0.996], [4.006, -0.002, 4.98], [4.006, 1.419, 6.973], [6.013, 2.824, 6.977], [6.013, 4.244, 4.98], [4.006, 5.664, 0.996], [4.006, 7.09, 2.984], [6.013, 8.502, 2.984], [6.036, 9.938, 0.996], [4.006, 5.663, 4.98], [4.006, 7.09, 6.977], [6.013, 8.502, 6.977], [6.009, 9.916, 4.98]]}}, "superlattice_before_relaxing": {"cell_A": [[8.012, 0.0, 0.0], [0.0, 11.33, 0.0], [0.0, 0.0, 31.263]], "symbols": ["Hg", "S", "Zn", "S", "Hg", "S", "Hg", "S", "Zn", "S", "Hg", "S", "Zn", "S", "Zn", "S", "Hg", "S", "Zn", "S", "Zn", "S", "Zn", "S", "Zn", "S", "Zn", "S", "Zn", "S", "Zn", "S", "Hg", "S", "Zn", "S", "Hg", "S", "Hg", "S", "Zn", "S", "Hg", "S", "Zn", "S", "Zn", "S", "Hg", "S", "Zn", "S", "Zn", "S", "Zn", "S", "Zn", "S", "Zn", "S", "Zn", "S", "Zn", "S", "Si", "Ge", "Ge", "Ge", "Ge", "Ge", "Ge", "Ge", "Ge", "Ge", "Ge", "Ge", "Ge", "Ge", "Ge", "Ge", "Ge", "Ge", "Ge", "Ge", "Ge", "Ge", "Ge", "Ge", "Ge", "Ge", "Ge", "Ge", "Ge", "Ge", "Ge", "Ge", "Si", "Ge", "Ge", "Ge", "Ge", "Ge", "Ge", "Ge", "Ge", "Ge", "Ge", "Ge", "Ge", "Ge", "Ge", "Ge", "Ge", "Ge", "Ge", "Ge", "Ge", "Ge", "Ge", "Ge", "Ge", "Ge", "Ge", "Ge", "Ge", "Ge", "Ge", "Ge"], "positions_A": [[7.954, 11.298, 1.005], [0.007, 1.71, 2.883], [2.023, 2.956, 2.888], [2.01, 4.433, 1.054], [7.968, 11.244, 4.751], [7.874, 1.579, 6.697], [2.048, 2.853, 6.698], [2.007, 4.45, 4.691], [7.976, 5.657, 0.931], [7.861, 6.968, 2.884], [2.009, 8.301, 2.91], [1.996, 9.803, 0.851], [7.979, 5.642, 4.809], [0.002, 7.079, 6.681], [2.028, 8.386, 6.671], [2.144, 9.935, 4.89], [4.043, 11.313, 1.016], [4.007, 1.594, 2.994], [5.994, 2.945, 2.888], [5.994, 4.298, 0.937], [4.045, 0.005, 4.773], [4.171, 1.462, 6.598], [5.994, 2.932, 6.689], [6.004, 4.319, 4.808], [4.037, 5.643, 0.934], [4.148, 6.939, 2.875], [5.983, 8.366, 2.896], [6.002, 9.657, 0.965], [4.038, 5.639, 4.808], [4.004, 7.045, 6.696], [5.987, 8.371, 6.671], [5.87, 9.788, 4.766], [7.954, 11.298, 8.668], [0.007, 1.71, 10.546], [2.023, 2.956, 10.551], [2.01, 4.433, 8.717], [7.968, 11.244, 12.414], [7.874, 1.579, 14.36], [2.048, 2.853, 14.361], [2.007, 4.45, 12.354], [7.976, 5.657, 8.594], [7.861, 6.968, 10.547], [2.009, 8.301, 10.573], [1.996, 9.803, 8.514], [7.979, 5.642, 12.472], [0.002, 7.079, 14.344], [2.028, 8.386, 14.334], [2.144, 9.935, 12.553], [4.043, 11.313, 8.679], [4.007, 1.594, 10.657], [5.994, 2.945, 10.551], [5.994, 4.298, 8.6], [4.045, 0.005, 12.436], [4.171, 1.462, 14.261], [5.994, 2.932, 14.352], [6.004, 4.319, 12.471], [4.037, 5.643, 8.597], [4.148, 6.939, 10.538], [5.983, 8.366, 10.559], [6.002, 9.657, 8.628], [4.038, 5.639, 12.471], [4.004, 7.045, 14.359], [5.987, 8.371, 14.334], [5.87, 9.788, 12.429], [8.012, 11.328, 16.322], [8.012, 1.395, 18.287], [1.998, 2.824, 18.31], [2.003, 4.251, 16.322], [8.012, 11.328, 20.306], [0.0, 1.395, 22.326], [1.998, 2.824, 22.303], [1.998, 4.244, 20.306], [0.0, 5.663, 16.322], [0.0, 7.083, 18.314], [1.998, 8.502, 18.31], [1.975, 9.938, 16.322], [0.0, 5.663, 20.306], [0.0, 7.083, 22.298], [1.998, 8.502, 22.303], [2.002, 9.916, 20.306], [4.006, 11.328, 16.322], [4.006, 1.419, 18.314], [6.013, 2.824, 18.31], [6.009, 4.251, 16.322], [4.006, 11.328, 20.306], [4.006, 1.419, 22.299], [6.013, 2.824, 22.303], [6.013, 4.244, 20.306], [4.006, 5.664, 16.322], [4.006, 7.09, 18.31], [6.013, 8.502, 18.31], [6.036, 9.938, 16.322], [4.006, 5.663, 20.306], [4.006, 7.09, 22.303], [6.013, 8.502, 22.303], [6.009, 9.916, 20.306], [8.012, 11.328, 24.291], [8.012, 1.395, 26.256], [1.998, 2.824, 26.279], [2.003, 4.251, 24.291], [8.012, 11.328, 28.275], [0.0, 1.395, 30.295], [1.998, 2.824, 30.272], [1.998, 4.244, 28.275], [0.0, 5.663, 24.291], [0.0, 7.083, 26.283], [1.998, 8.502, 26.279], [1.975, 9.938, 24.291], [0.0, 5.663, 28.275], [0.0, 7.083, 30.267], [1.998, 8.502, 30.272], [2.002, 9.916, 28.275], [4.006, 11.328, 24.291], [4.006, 1.419, 26.282], [6.013, 2.824, 26.279], [6.009, 4.251, 24.291], [4.006, 11.328, 28.275], [4.006, 1.419, 30.268], [6.013, 2.824, 30.272], [6.013, 4.244, 28.275], [4.006, 5.664, 24.291], [4.006, 7.09, 26.279], [6.013, 8.502, 26.279], [6.036, 9.938, 24.291], [4.006, 5.663, 28.275], [4.006, 7.09, 30.272], [6.013, 8.502, 30.272], [6.009, 9.916, 28.275]]}, "superlattice_after_relaxing": {"cell_A": [[8.012, 0.0, 0.0], [0.0, 11.33, 0.0], [0.0, 0.0, 31.263]], "symbols": ["Hg", "S", "Zn", "S", "Hg", "S", "Hg", "S", "Zn", "S", "Hg", "S", "Zn", "S", "Zn", "S", "Hg", "S", "Zn", "S", "Zn", "S", "Zn", "S", "Zn", "S", "Zn", "S", "Zn", "S", "Zn", "S", "Hg", "S", "Zn", "S", "Hg", "S", "Hg", "S", "Zn", "S", "Hg", "S", "Zn", "S", "Zn", "S", "Hg", "S", "Zn", "S", "Zn", "S", "Zn", "S", "Zn", "S", "Zn", "S", "Zn", "S", "Zn", "S", "Si", "Ge", "Ge", "Ge", "Ge", "Ge", "Ge", "Ge", "Ge", "Ge", "Ge", "Ge", "Ge", "Ge", "Ge", "Ge", "Ge", "Ge", "Ge", "Ge", "Ge", "Ge", "Ge", "Ge", "Ge", "Ge", "Ge", "Ge", "Ge", "Ge", "Ge", "Ge", "Si", "Ge", "Ge", "Ge", "Ge", "Ge", "Ge", "Ge", "Ge", "Ge", "Ge", "Ge", "Ge", "Ge", "Ge", "Ge", "Ge", "Ge", "Ge", "Ge", "Ge", "Ge", "Ge", "Ge", "Ge", "Ge", "Ge", "Ge", "Ge", "Ge", "Ge", "Ge"], "positions_A": [[7.946, 11.352, 0.726], [0.004, 1.486, 2.934], [2.027, 2.679, 2.923], [2.012, 4.151, 0.987], [7.973, 11.015, 4.747], [7.87, 1.359, 6.716], [2.039, 2.639, 6.66], [2.006, 4.253, 4.66], [7.986, 5.536, 0.944], [7.865, 6.759, 2.943], [2.018, 8.087, 2.883], [2.004, 9.715, 0.923], [7.977, 5.435, 4.853], [0.004, 6.868, 6.719], [2.027, 8.183, 6.686], [2.144, 9.702, 4.894], [4.061, 11.386, 0.799], [4.006, 1.37, 3.081], [5.988, 2.666, 2.971], [6.003, 4.108, 0.986], [4.043, -0.222, 4.817], [4.165, 1.246, 6.642], [5.991, 2.711, 6.7], [6.004, 4.117, 4.832], [4.032, 5.525, 0.904], [4.149, 6.712, 2.914], [5.98, 8.151, 2.907], [6.004, 9.594, 1.064], [4.038, 5.432, 4.848], [4.001, 6.835, 6.732], [5.987, 8.157, 6.681], [5.869, 9.565, 4.781], [7.951, 11.121, 8.711], [0.003, 1.51, 10.616], [2.021, 2.766, 10.562], [2.007, 4.207, 8.708], [7.985, 11.024, 12.448], [7.913, 1.301, 14.512], [2.111, 2.872, 14.606], [2.005, 4.235, 12.361], [7.978, 5.437, 8.614], [7.852, 6.749, 10.57], [2.008, 8.058, 10.545], [1.985, 9.604, 8.526], [7.983, 5.415, 12.486], [-0.003, 6.997, 14.309], [2.022, 8.412, 14.435], [2.154, 9.734, 12.491], [4.031, 11.109, 8.729], [4.005, 1.409, 10.699], [5.992, 2.749, 10.559], [5.994, 4.082, 8.61], [4.041, -0.207, 12.427], [4.137, 1.204, 14.32], [5.98, 2.721, 14.421], [6.008, 4.083, 12.493], [4.033, 5.422, 8.619], [4.156, 6.716, 10.568], [5.983, 8.154, 10.525], [6.003, 9.463, 8.621], [4.034, 5.416, 12.501], [4.004, 6.975, 14.349], [5.989, 8.415, 14.386], [5.867, 9.613, 12.351], [7.979, 11.417, 16.342], [7.996, 1.583, 18.244], [1.987, 3.011, 18.368], [1.997, 4.51, 16.458], [8.014, 11.537, 20.279], [0.0, 1.608, 22.288], [1.999, 3.03, 22.338], [1.997, 4.434, 20.347], [-0.067, 5.807, 16.35], [-0.012, 7.318, 18.293], [1.99, 8.737, 18.304], [1.943, 10.025, 16.232], [0.001, 5.852, 20.267], [0.0, 7.28, 22.263], [1.999, 8.699, 22.303], [1.999, 10.118, 20.314], [4.024, 11.357, 16.345], [4.013, 1.621, 18.238], [6.016, 3.041, 18.309], [5.992, 4.317, 16.229], [4.0, 11.537, 20.256], [4.005, 1.628, 22.253], [6.012, 3.032, 22.305], [6.008, 4.443, 20.309], [4.055, 5.81, 16.392], [4.012, 7.343, 18.303], [6.016, 8.739, 18.341], [6.055, 9.973, 16.246], [4.0, 5.858, 20.27], [4.005, 7.286, 22.27], [6.012, 8.7, 22.313], [6.009, 10.135, 20.332], [8.01, 11.531, 24.229], [8.012, 1.583, 26.182], [2.0, 3.008, 26.292], [2.006, 4.459, 24.318], [8.015, 11.524, 28.188], [-0.001, 1.653, 30.126], [2.01, 3.026, 30.198], [2.005, 4.504, 28.243], [-0.001, 5.87, 24.266], [0.003, 7.312, 26.243], [2.0, 8.729, 26.28], [1.974, 10.149, 24.28], [0.006, 5.911, 28.233], [0.008, 7.098, 30.354], [2.004, 8.519, 30.224], [2.003, 10.102, 28.318], [4.009, 11.527, 24.23], [4.009, 1.604, 26.222], [6.016, 3.012, 26.282], [6.009, 4.453, 24.298], [4.007, 11.52, 28.21], [4.014, 1.641, 30.158], [6.008, 3.028, 30.173], [6.012, 4.517, 28.23], [4.009, 5.872, 24.267], [4.009, 7.326, 26.231], [6.018, 8.729, 26.309], [6.039, 10.143, 24.298], [4.006, 5.914, 28.214], [4.003, 7.102, 30.336], [6.012, 8.506, 30.269], [6.014, 10.106, 28.359]]}, "run_times": ["r²SCAN+rVV10 relaxation of a strained layer in VASP, 2 runs (32 atoms): 2,410 to 2,522 s each on 16 vCPUs (AMD EPYC).", "r²SCAN and HSE06 levels of a strained layer in VASP, 2 runs (32 atoms): 2,013 to 3,668 s each on 16 vCPUs (AMD EPYC).", "r²SCAN levels of a strained layer, without and with spin–orbit coupling, in VASP, 2 runs (32 atoms): 1,103 to 1,314 s each on 16 vCPUs (AMD EPYC).", "r²SCAN relaxation of the superlattice in VASP, 2 runs (128 atoms): 2,885 to 4,343 s each on 60 vCPUs (AMD EPYC)."]}